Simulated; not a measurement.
{"formula": "NbNi2Ru", "space_group": "P4/mmm", "property": "magnetic moments under pressure", "method": {"name": "r²SCAN, from cells of slightly less and more volume with the shape and atoms relaxed, at 0 K", "program": "dft", "known_error": "In our tests of r²SCAN on three strongly magnetic metals, the net moment's fall with pressure was within 12% of the measured one in two of them, but three times too small in YFe₂, and in 29 crystals whose d ln m/d ln V was 1 or more, another meta-GGA found no magnetic order in half, and typically differed by a factor of two in the rest."}, "caution": "The crystal's structure or ground state is in some doubt; see the notes after the results.", "values": {"log_moment_slope_with_log_volume": 4.36, "hydrostatic_bulk_modulus_GPa": 242}, "structure": {"cell": {"a": 3.666, "c": 3.841}, "sites": [["Nb", "1a", 0, 0, 0], ["Ni", "2e", 0, 0.5, 0.5], ["Ru", "1c", 0.5, 0.5, 0]], "relaxed_in": "r²SCAN", "starting_structure": "a calculated one from the Alexandria database"}, "ground_state": {"method": "r²SCAN", "program": "dft", "energy_above_hull_meV_per_atom": 0, "magnetic_order": "ferromagnetic"}, "notes_on_the_results": {"notes": ["With 2% less and more volume (steps of 0.02 in ln V), and the shape and atoms relaxed, in the same magnetic order, the pressure changes by +5.06 and −4.62 GPa, which is a bulk modulus of 242 GPa. Each 1% of volume changes a by 0.28% and c by 0.44%.", "The integral of the spin density's size, which is 0.23 μB per atom, changes by −8.98% when squeezed and by +8.47% when stretched, so d ln m/d ln V is 4.36. The net moment changes by −0.039 and +0.034 μB per formula unit.", "The remaining notes are on the crystal's structure and ground state.", "DFT often gives a metal weak moments that the real one lacks, so this one's may not be real."]}, "run_times": {"this_property": ["r²SCAN relaxation in a fixed cell, 7 runs (4 atoms, 3,888 k-points, spin-polarised, 1 step): 12 to 19 s each on 16 vCPUs (Intel Xeon), summing to 1.8 min."]}}